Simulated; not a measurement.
{"formula": "NbO(PO4)", "space_group": "Pnma", "property": "orbital make-up of the electronic states", "method": {"name": "r²SCAN, with Löwdin's projections of the states", "program": "our DFT code", "known_error": "In our tests on 61 crystals, our DFT code and VASP agreed within 0.05 eV on a centre and 1 point on a share nine times in ten, but another choice of orbitals often changes a share by 10 to 60% of itself, and typically moves a centre by 0.1 eV, or by 0.3 for an early metal's d and 0.7 for a metal's p."}, "notes": ["Our DFT code projects the states on free atoms' orbitals, made orthogonal by Löwdin's method, and our own script averages over energy, so counts and shares are approximate.", "A shell's centre is the mean energy of the middle 80% of its filled states, over all its element's atoms, and its marks are the means around their 10% and 90% points. Its count includes its share of the bonds, so a formally empty shell has one too.", "What a shell has below the lowest energy that is counted, as in the 2s bands of N, O and F, is left out, so its count can be short.", "Energies are from the valence-band top, and states are counted down to −12 eV. A shell may have gaps between its marks, so its centre is a mean and needn't be a level. Weight in a distant band can pull a mark far out, and the centre too.", "The shares of the highest filled and the lowest empty state are means over any states that are degenerate with them. Those within 0.3 eV can differ, since a flatter band nearby can outweigh that state.", "The rest of the states lies in shells that aren't named, such as most elements' outer s, or in no orbital, as between the atoms. Most metals' empty p shells aren't projected on, so their neighbours' counts and shares take in part of that weight.", "The remaining notes are on the crystal's structure and ground state.", "The gap in r²SCAN is typically 20 to 30% too narrow, by our tests."], "structure": {"cell": {"a": 11.337, "b": 5.373, "c": 6.725}, "sites": [["Nb", "4c", 0.0624, 0.25, 0.1679], ["P", "4c", 0.3461, 0.25, 0.9726], ["O", "4a", 0, 0, 0], ["O", "4c", 0.2148, 0.25, 0.0286], ["O", "4c", 0.4179, 0.25, 0.1659], ["O", "8d", 0.1273, 0.5158, 0.3537]], "relaxed_in": "r²SCAN", "starting_structure": "a measured one from the Crystallography Open Database"}, "values": {"filled_shells": {"Nb 4d": {"electrons_per_atom": 2.5, "centre_eV": -4.18, "lower_mark_eV": -7.4, "upper_mark_eV": -2.0}, "P 3p": {"electrons_per_atom": 1.0, "centre_eV": -5.35, "lower_mark_eV": -6.7, "upper_mark_eV": -2.3}, "O 2p": {"electrons_per_atom": 4.9, "centre_eV": -2.89, "lower_mark_eV": -6.6, "upper_mark_eV": -0.6}}, "shares_within_0.3_eV_of_the_valence_band_top_percent": {"O 2p": 99, "the rest": 1}, "shares_within_0.3_eV_of_the_conduction_band_bottom_percent": {"Nb 4d": 84, "O 2p": 10, "P 3p": 2, "the rest": 4}, "shares_of_the_highest_filled_state_percent": {"O 2p": 100}, "shares_of_the_lowest_empty_state_percent": {"Nb 4d": 87, "O 2p": 7, "P 3p": 3, "the rest": 3}}, "ground_state": {"method": "r²SCAN", "program": "our DFT code", "energy_above_hull_meV_per_atom": 0, "magnetic_order": "none"}, "run_times": {"this_property": ["Our DFT code, r²SCAN single point with density of states (28 atoms, 60 k-points, 495-point k-mesh for the density of states): 39 s on 16 vCPUs (AMD EPYC)."]}}